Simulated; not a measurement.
{"film": "amorphous Zr₂Al₂O₇", "guest": "Pt", "charge": "+2", "method": "Plane-wave PAW DFT in our DFT code, at Γ, in fixed periodic cells with one added atom of the guest. Many starts were proposed by a learned potential, and r²SCAN found every structure here, with a cutoff of 330 eV, coarse grids and a held total spin. Energies are single points at those structures, with a free spin and the program's search for lower electronic states, in r²SCAN, r²SCAN+rVV10 and PBEsol at 570 eV, and in HSE06 and DD-PBE0 at 510 eV. (The cutoffs are smooth, and the program's warnings quote their upper ends, 10% higher.) Another method may prefer another site, spin or path than r²SCAN's. DD-PBE0 is PBE0 with 1/ε∞ of exact exchange, here 0.26. A full shell with a wide gap was tested for a magnetic state only in r²SCAN. There is no spin–orbit coupling, and no thermal or zero-point term. A cell's highest filled and lowest empty Kohn–Sham levels are given where they lie at the guest, shifted for its images, which can put them outside the gap.", "cells": "The film is modelled by 6 periodic cells, with no surface, which were chosen from 8 for a low energy and a wide gap. First the learned potential PET-MAD-S 1.6 quenched them from the melt at a median rate of about 60 K/ps, with springs to keep hot anions from pairing. r²SCAN, in an earlier build of our DFT code, then aged each by keeping whichever of over 100 local disturbances lowered it, and r²SCAN+rVV10 relaxed it to zero stress. This record uses 2 of them.", "check_against_measurements": "This film and charge haven't been checked. In the method's main check, which it missed, singly charged ions' barriers in SiO₂ and As₂Se₃ were about a quarter too low. Six looser comparisons were from 56% too low to 31% too high, and four disputed or doubtful measurements were missed by factors of 2 to 9.", "known_errors": "Cells' barriers scatter by a median 21% of their mean. A missed chain leaves a barrier too high, and a missed site too low. Searched twice as hard from another seed, 11 barriers under 2.8 eV moved by a mean of 7% (37% at worst). Higher ones are usually too high: 11 moved by a mean of 12% (39% at worst), mostly downwards. The RPA, at r²SCAN's structures, differed from 113 full shells' barriers by a mean of 4%, and VASP's r²SCAN from 14 barriers by 1%. In cells four times as large, 9 barriers at charge +1 moved by a mean of 1.4%, and 3 other saddles weren't found again. Real films have rarer and deeper traps, and other defects, than a few small cells do.", "film_alone": {"atoms_in_a_cell": {"Al": 20, "O": 70, "Zr": 20}, "density_g_per_cm3": 4.74, "r²SCAN_permittivity_at_Γ_as_a_median_of_three_cells": {"static": 15.85, "optical": 3.91}, "gap_at_Γ_eV": {"r²SCAN": 4.27, "r²SCAN+rVV10": 4.26, "PBEsol": 3.74, "HSE06": 5.4, "DD-PBE0": 6.26}}, "definitions": "A cell's barrier is the highest top on the lowest chain of hops found that takes the guest from its lowest site to a site at least 10 Å away, and counts from the lowest site. The search, in r²SCAN, pulled the guest from the low sites in many directions, ran elastic bands between some of them, converged the saddles that mattered, and relaxed to both sides of each. The other methods were run only at the first site and r²SCAN's one or two highest tops, so they can miss their own highest. It's that atom's own barrier, with no field and no other defect. The charge is the whole cell's, and the barrier has no correction for its images. The film's strain energy is that of its atoms as they stand, with the guest taken away, over the untouched film. Its lasting change compares the last site with the first, each emptied and relaxed. Two of the film's atoms count as bonded up to 0.33 Å over their covalent radii's sum, unless both are Si, Ge, B or P and they share two or more N, O or C neighbours. A bond is listed as broken or made only if their distance also changes by over 0.5 Å, and a metal's contacts with metals, Si or Ge aren't listed.", "this_charge's_mean_energy_over_the_stablest_at_mid-gap_eV": {"r²SCAN": 0.0, "HSE06": 0.0}, "mean_barrier_eV": {"r²SCAN": 4.15, "r²SCAN+rVV10": 4.16, "PBEsol": 3.83, "HSE06": 4.25, "DD-PBE0": 4.29}, "methods_spread_percent_of_r²SCAN's": 11, "methods_agree_on_the_cells'_order": true, "rates": {"about": "log₁₀ of the rate a second of such a move, from each method's mean barrier, with an assumed prefactor of 10¹³ a second, no field, and the film and the charge unchanged. An error of 0.2 eV is 1.5 powers of ten at 400 °C.", "100 °C": {"r²SCAN": -43.1, "r²SCAN+rVV10": -43.2, "PBEsol": -38.7, "HSE06": -44.4, "DD-PBE0": -44.9, "r²SCAN's_slowest_and_fastest_cells": [-48.6, -37.5]}, "400 °C": {"r²SCAN": -18.1, "r²SCAN+rVV10": -18.1, "PBEsol": -15.7, "HSE06": -18.8, "DD-PBE0": -19.1, "r²SCAN's_slowest_and_fastest_cells": [-21.1, -15.0]}}, "by_cell": {"cell 1": {"search": "8 paths that a learned potential proposed, 196 pulls and 18 bands met 211 sites and 48 converged saddles, in 11,189 force calls, of which the last 5,999 gained little or nothing.", "barrier_eV": {"r²SCAN": 4.56, "r²SCAN+rVV10": 4.57, "PBEsol": 4.17, "HSE06": 4.69, "DD-PBE0": 4.74}, "r²SCAN": {"lowest_site": {"film's_bonds_changed": {"broken": {"Al–O": 1, "Zr–O": 1}, "made": {"Al–O": 1, "Zr–O": 1}}, "neighbours_Å": "O 2.00, O 2.01, O 2.01, O 2.07", "guest's_Bader_charge_e": 0.78, "cell's_moment_μB": 0, "highest_filled_level": {"over_the_film's_valence_edge_eV": -0.13, "share_on_the_guest": 0.52}, "lowest_empty_level": {"over_the_film's_valence_edge_eV": 3.35, "share_on_the_guest": 0.39}, "film's_strain_energy_eV": 3.13, "atoms_within_3.6_Å_of_the_guest_xyz": "O -1.67 1.07 0.26; O 0.11 -0.52 1.94; O 0.13 0.77 -1.85; O 1.64 -1.22 -0.31; Al 1.38 -1.70 1.40; O 2.43 1.37 -0.60; Zr -1.92 1.17 -1.87; O 0.38 2.78 0.86; Zr -1.62 -1.85 1.61; Zr 0.92 2.73 -1.25; Al 1.04 2.10 2.31; O 0.24 -2.97 1.39; O -0.66 -3.00 -1.33; O 0.31 -1.54 -3.05; O -3.17 -1.41 0.19; Al 1.12 -2.76 -1.88; O -1.17 3.06 -1.32"}, "highest_top": {"distance_from_the_lowest_site_Å": 4.9, "film's_bonds_changed_since_then": {"broken": {"Al–O": 2, "Zr–O": 10}, "made": {"Al–O": 5, "Zr–O": 6}}, "neighbours_Å": "O 2.00, O 2.02, O 2.10, O 2.19, Zr 2.49, O 2.50", "guest's_Bader_charge_e": 0.76, "cell's_moment_μB": 0, "highest_filled_level": {"over_the_film's_valence_edge_eV": 0.39, "share_on_the_guest": 0.49}, "lowest_empty_level": {"over_the_film's_valence_edge_eV": 1.87, "share_on_the_guest": 0.43}, "film's_strain_energy_eV": 5.41, "atoms_within_3.6_Å_of_the_guest_xyz": "O 1.05 0.99 1.38; O -1.58 -0.44 -1.17; O 1.33 0.53 -1.54; O -0.31 -1.94 0.98; Zr -2.11 -0.49 1.23; O -1.58 1.62 1.06; O 2.19 -1.74 -0.11; Zr 2.79 0.32 0.51; Zr -0.45 0.67 -2.77; Al -0.07 2.27 2.18; O 0.18 2.81 -1.56; Al 1.31 -2.74 1.19; O 0.07 -1.29 -3.05; Zr 1.97 -1.36 -2.32; Al -2.66 -1.85 -1.51"}, "hops": [{"top_eV": 4.36, "top_is": "the highest point of a pull or a band, as no saddle converged", "neighbours_at_the_top_Å": "O 2.03, O 2.07, O 2.08, O 2.15, O 2.42, O 2.54, Zr 2.59", "next_site_eV": 1.1, "neighbours_there_Å": "O 1.98, O 2.02, O 2.02, O 2.05, Zr 2.66", "guest_moves_Å": 3.9, "film's_largest_move_Å": 0.8, "lesser_sites_passed": 2}, {"top_eV": 4.56, "neighbours_at_the_top_Å": "O 2.00, O 2.02, O 2.10, O 2.19, Zr 2.49, O 2.50", "next_site_eV": 0.69, "neighbours_there_Å": "O 1.95, O 1.96, O 2.06, O 2.07, Zr 2.65", "guest_moves_Å": 5.7, "film's_largest_move_Å": 1.1, "lesser_sites_passed": 9}, {"top_eV": 3.83, "neighbours_at_the_top_Å": "O 1.93, O 2.02, O 2.09, O 2.13", "next_site_eV": 1.95, "neighbours_there_Å": "O 1.95, O 2.01, O 2.04, O 2.33, Zr 2.60", "guest_moves_Å": 3.8, "film's_largest_move_Å": 2.1, "lesser_sites_passed": 5}, {"top_eV": 3.84, "top_is": "the highest point of a pull or a band, as no saddle converged", "neighbours_at_the_top_Å": "O 2.00, O 2.10, O 2.15, O 2.52, O 2.53, O 2.54, Al 3.16", "next_site_eV": 2.81, "neighbours_there_Å": "O 2.03, O 2.10, O 2.10, O 2.14, O 2.55, Al 2.98", "guest_moves_Å": 1.1, "film's_largest_move_Å": 0.8}, {"top_eV": 3.85, "neighbours_at_the_top_Å": "O 1.99, O 2.03, O 2.32, O 2.40, O 2.46, Al 2.55", "next_site_eV": 1.75, "neighbours_there_Å": "O 1.99, O 2.04, O 2.06, O 2.06", "guest_moves_Å": 1.7, "film's_largest_move_Å": 0.8}, {"top_eV": 3.13, "neighbours_at_the_top_Å": "O 1.94, O 2.03, O 2.04, O 2.32", "next_site_eV": 3.07, "neighbours_there_Å": "O 1.98, O 2.02, O 2.04, O 2.11, Al 2.46", "guest_moves_Å": 1.0, "film's_largest_move_Å": 0.4}], "film's_bonds_changed_at_the_end": {"broken": {"Al–O": 2, "Zr–O": 7}, "made": {"Al–O": 5, "Zr–O": 7}}, "lasting_change_in_the_film_eV": 0.59}}, "cell 2": {"search": "10 paths that a learned potential proposed, 473 pulls and 15 bands met 288 sites and 62 converged saddles, in 18,098 force calls, of which the last 4,266 gained little or nothing.", "barrier_eV": {"r²SCAN": 3.74, "r²SCAN+rVV10": 3.74, "PBEsol": 3.49, "HSE06": 3.8, "DD-PBE0": 3.83}, "r²SCAN": {"lowest_site": {"film's_bonds_changed": {"broken": {"Al–O": 2, "Zr–O": 3}, "made": {"Al–O": 3, "Zr–O": 3}}, "neighbours_Å": "O 1.96, O 2.00, O 2.03, O 2.04", "guest's_Bader_charge_e": 0.87, "cell's_moment_μB": 0, "highest_filled_level": {"over_the_film's_valence_edge_eV": 0.38, "share_on_the_guest": 0.48}, "film's_strain_energy_eV": 3.62, "atoms_within_3.6_Å_of_the_guest_xyz": "O -1.09 -1.60 0.29; O 1.00 1.67 -0.47; O 0.33 -0.22 -1.99; O -0.38 0.83 1.83; Al 0.17 2.46 1.30; Zr -0.79 2.07 -1.73; O -2.51 1.05 -1.07; O 1.76 -2.28 0.75; Zr 1.49 -2.26 -1.32; Al 1.88 0.74 -2.36; O -0.89 3.22 0.06; O 2.83 -0.72 -1.67; O -0.23 -2.53 -2.38; Zr -1.56 -0.23 3.12; Al -3.49 0.51 0.25"}, "highest_top": {"distance_from_the_lowest_site_Å": 1.1, "film's_bonds_changed_since_then": {"broken": {"Al–O": 3, "Zr–O": 2}, "made": {"Al–O": 3, "Zr–O": 2}}, "neighbours_Å": "O 1.99, O 2.01, O 2.03, O 2.17, O 2.57, Zr 2.75", "guest's_Bader_charge_e": 0.67, "cell's_moment_μB": 0, "highest_filled_level": {"over_the_film's_valence_edge_eV": 0.5, "share_on_the_guest": 0.44}, "lowest_empty_level": {"over_the_film's_valence_edge_eV": 2.18, "share_on_the_guest": 0.45}, "film's_strain_energy_eV": 4.51, "atoms_within_3.6_Å_of_the_guest_xyz": "O 0.80 0.44 1.77; O -1.21 0.41 -1.55; O 1.60 1.03 -0.71; O -0.70 -2.04 -0.25; Al 1.16 2.05 0.84; O -2.13 -0.26 1.42; Zr 1.63 -1.81 -1.29; Al -2.33 -1.46 0.18; Zr 0.22 1.75 -2.29; O 1.12 -0.32 -2.76; O 0.18 2.96 -0.47; Zr -0.56 -0.66 2.89; O 2.49 -2.48 0.44"}, "hops": [{"top_eV": 3.74, "neighbours_at_the_top_Å": "O 1.99, O 2.01, O 2.03, O 2.17, O 2.57, Zr 2.75", "next_site_eV": 2.07, "neighbours_there_Å": "O 2.02, O 2.06, O 2.06, O 2.11, O 2.62", "guest_moves_Å": 3.1, "film's_largest_move_Å": 1.7, "lesser_sites_passed": 3}, {"top_eV": 3.34, "neighbours_at_the_top_Å": "O 1.97, O 2.06, O 2.24, O 2.24, Al 2.49", "next_site_eV": 1.15, "neighbours_there_Å": "O 1.97, O 2.00, O 2.01, O 2.11", "guest_moves_Å": 2.6, "film's_largest_move_Å": 0.5, "lesser_sites_passed": 1}, {"top_eV": 3.3, "neighbours_at_the_top_Å": "O 2.04, O 2.05, O 2.05, O 2.37, O 2.51", "next_site_eV": 1.68, "neighbours_there_Å": "O 1.96, O 2.01, O 2.02, O 2.08, Zr 2.58", "guest_moves_Å": 2.6, "film's_largest_move_Å": 0.8, "lesser_sites_passed": 5}, {"top_eV": 3.57, "neighbours_at_the_top_Å": "O 1.97, O 2.03, O 2.04, O 2.32", "next_site_eV": 1.24, "neighbours_there_Å": "O 1.94, O 2.01, O 2.01, O 2.06", "guest_moves_Å": 2.9, "film's_largest_move_Å": 1.1, "lesser_sites_passed": 3}, {"top_eV": 3.41, "neighbours_at_the_top_Å": "O 1.92, O 2.03, O 2.12, Zr 2.71", "next_site_eV": 2.01, "neighbours_there_Å": "O 1.91, O 2.02, O 2.06, O 2.10, Zr 2.72", "guest_moves_Å": 3.4, "film's_largest_move_Å": 2.1, "lesser_sites_passed": 6}, {"top_eV": 3.68, "neighbours_at_the_top_Å": "O 1.96, O 2.03, O 2.05, O 2.26, O 2.35, Zr 2.65", "next_site_eV": 2.9, "neighbours_there_Å": "O 1.98, O 2.05, O 2.06, O 2.06, Zr 2.80, Zr 2.82", "guest_moves_Å": 2.2, "film's_largest_move_Å": 0.7, "lesser_sites_passed": 3}], "film's_bonds_changed_at_the_end": {"broken": {"Al–O": 6, "Zr–O": 6}, "made": {"Al–O": 5, "Zr–O": 2}}, "lasting_change_in_the_film_eV": 0.95}}}, "doubts": ["Some of these results are doubtful; see the notes after them."], "notes_on_the_results": {"doubts": ["In cell 2 the guest leaves the film damaged, so a lower way probably exists, which may be a collective one."]}, "run_times": ["further relaxations at one charge, in r²SCAN at the searches' cutoff, in our DFT code, 2 runs (111 atoms): 94 to 107 s each on one H100.", "a stretch of the search for hops, in r²SCAN at the searches' cutoff, in our DFT code, 4 runs (111 atoms): 426 to 1,493 s each on one H100.", "searches for saddles and their ends with a learned potential, and not DFT, 4 runs (111 atoms): 381 to 759 s each on one shared H100.", "saddles from proposed paths, in r²SCAN at the searches' cutoff, in our DFT code, 2 runs (111 atoms): 192 to 207 s each on one H100.", "bands that could complete a lower chain, in r²SCAN at the searches' cutoff, in our DFT code (111 atoms): 72 s on one H100.", "single points in r²SCAN, with the search for lower states, in our DFT code, 8 runs (110 to 111 atoms): 57 to 735 s each on 8 vCPUs (AMD EPYC 9755).", "single points in r²SCAN, then r²SCAN+rVV10, then PBEsol, with the search for lower states, in our DFT code, 6 runs (111 atoms): 176 to 429 s each on 8 vCPUs (AMD EPYC 9755).", "single points in HSE06, then DD-PBE0, with the search for lower states, in our DFT code, 6 runs (111 atoms): 35 to 48 s each on one H100.", "relaxations of the film with the guest taken out, in r²SCAN at the searches' cutoff, in our DFT code, 2 runs (110 atoms): 272 to 322 s each on 4 vCPUs (AMD EPYC 9755)."]}